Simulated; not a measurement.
{"material": "amorphous SiO₂", "defect": "Rh in place of Si", "method": "These results are calculated by density functional theory, in the hybrid HSE06 unless a key names another functional. The film is modelled by 6 periodic cells, with no surface, which were chosen from 12 for a low energy, a wide gap and few dangling bonds. First the learned potential PET-MAD-S 1.6 quenched them from the melt at about 80 K/ps, with springs to keep hot anions from pairing. r²SCAN then aged each by keeping whichever of over 100 local disturbances lowered it, and r²SCAN+rVV10 relaxed it to zero stress. Plain r²SCAN then relaxed its atoms once more. Each site is a random Si atom of a cell. The film only relaxes about the defect, and isn't melted or annealed with it, so an impurity that was there during growth may be bonded otherwise. Our plane-wave PAW DFT code relaxed each charge at fixed volume and spin, first in r²SCAN (500 eV) from distorted starts and from the neighbouring charges' structures, and then in HSE06 (450 eV) from the best of those, at the k-point (¼, ¼, ¼), with Γ too for the band edges. Spin–orbit coupling and zero-point motion are left out. Charged cells have Kumagai and Oba's correction, and vertical levels that of Gake et al., both in our own code, with the film's dielectric constants from perturbation theory in r²SCAN, at Γ in one to three of its cells.", "known_error": "In our tests, mostly on vacancies, H and main-group guests in oxides and nitrides, a site's thermodynamic level in HSE06 moved by 0.05 eV in VASP at the same structures (root mean square), by 0.2 in a cell four times as large, and by 0.2 with 60% more starts, which moved a mean of six sites by 0.1. Most hardly moved, and a few by 1 eV or more. Those starts moved HSE06's vertical levels by 0.4 eV, and formation energies in both HSE06 and r²SCAN by 0.2, apart from two sites in Si₃N₄. Where we compared them, HSE06's gaps of such cells lay from about 1.5 eV under measured ones (SiO₂ and AlN) to about 1 over (Nb₂O₅), so whether a level near an edge is in a real film's gap isn't settled.", "check_against_measurements": "In HSE06, eleven vertical levels in amorphous oxides were 0.9 eV from measured absorption, photoemission and detrapping energies (root mean square), which misses our bar of 0.6, though an absorption also has the attraction that these leave out. The error in a change was 1.2 eV, against 2.1 for predicting none. HSE06's thermodynamic levels in two silicate glasses failed against redox potentials in melts: under 80% of pairs were in order, and changes were worse than predicting none. A melt compensates each charge and these cells don't, and the errors follow the defect's charge, by about 1 eV for each unit.", "warnings": ["Some of these results are doubtful; see the notes after them."], "definitions": "A level is the Fermi level at which two relaxed charges are equal in energy, whatever barrier lies between them. A vertical level keeps the atoms of its first charge, and has no attraction between electron and hole. Each method's edges are its own highest filled and lowest empty levels of the same cell with nothing added. They can be tail states, and they and the film's own traps can lie on the miscoordinated atoms that a fast quench leaves. U is the level at which a charge gains an electron less that at which it loses one. It is given only at sites where every carrier is on or beside the defect, and the spin on the Rh changes in both steps with no bond between anions made or broken, so its mean needn't be the difference of the mean levels. A carrier counts as spread if under about half of it lies in a sphere of 15 atoms' volume. So small a cell can't hold a shallow, hydrogen-like state. A state with no unpaired electron is spin-restricted. Each method has its own state of each charge, which is the lowest that it found, except that one with a spread carrier has to be 0.7 eV lower to count, and one with a carrier trapped elsewhere 0.5 eV. Charges that weren't tried can be lower, as the film itself can trap further carriers. A bond is any contact within 0.45 Å of the covalent radii's sum that no third atom bridges at over 80°. Formation energies have the Fermi level at the method's own valence edge, and exchange atoms with fcc Rh and Si. They leave out what the glass itself gained, where undoing the defect shows a gain. If the Rh held all the change, its formal valence would be the charge plus 4.", "charges_tried": ["+1", "0", "−1", "−2"], "charges_left_out_as_too_large_for_the_cell": ["−3"], "sites": 6, "levels": [{"charges": "+1/0", "above_valence_edge_in_hse06_ev": {"mean": 1.44, "standard_deviation": 0.26, "sites": 6}, "below_conduction_edge_in_hse06_ev": {"mean": 6.06, "standard_deviation": 0.22, "sites": 6}, "above_valence_edge_by_site_in_hse06_ev": [1.77, 1.65, 1.18, 1.21, 1.24, 1.57], "above_valence_edge_in_r2scan_ev": {"mean": 0.89, "standard_deviation": 0.26, "sites": 6}}, {"charges": "0/−1", "above_valence_edge_in_hse06_ev": {"mean": 3.52, "standard_deviation": 0.28, "sites": 6}, "below_conduction_edge_in_hse06_ev": {"mean": 3.97, "standard_deviation": 0.24, "sites": 6}, "above_valence_edge_by_site_in_hse06_ev": [3.98, 3.72, 3.39, 3.4, 3.18, 3.47], "above_valence_edge_in_r2scan_ev": {"mean": 2.9, "standard_deviation": 0.24, "sites": 6}}, {"charges": "−1/−2", "above_valence_edge_in_hse06_ev": {"mean": 5.88, "standard_deviation": 0.35, "sites": 6}, "below_conduction_edge_in_hse06_ev": {"mean": 1.61, "standard_deviation": 0.32, "sites": 6}, "above_valence_edge_by_site_in_hse06_ev": [6.19, 6.16, 5.64, 6.01, 5.3, 6.01], "above_valence_edge_in_r2scan_ev": {"mean": 5.14, "standard_deviation": 0.33, "sites": 6}}], "vertical_levels": [{"from_charge": "+1", "to_charge": "0", "above_valence_edge_in_hse06_ev": {"mean": 2.75, "standard_deviation": 0.47, "sites": 6}, "below_conduction_edge_in_hse06_ev": {"mean": 4.74, "standard_deviation": 0.44, "sites": 6}, "above_valence_edge_by_site_in_hse06_ev": [3.2, 3.16, 2.86, 2.16, 2.17, 2.95]}, {"from_charge": "0", "to_charge": "+1", "above_valence_edge_in_hse06_ev": {"mean": 0.27, "standard_deviation": 0.24, "sites": 6}, "below_conduction_edge_in_hse06_ev": {"mean": 7.22, "standard_deviation": 0.23, "sites": 6}, "above_valence_edge_by_site_in_hse06_ev": [0.48, 0.38, -0.19, 0.26, 0.36, 0.33], "notes_on_hse06": ["At 1 of the 6 sites it lies within the valence band."]}, {"from_charge": "0", "to_charge": "−1", "above_valence_edge_in_hse06_ev": {"mean": 4.77, "standard_deviation": 0.34, "sites": 6}, "below_conduction_edge_in_hse06_ev": {"mean": 2.73, "standard_deviation": 0.31, "sites": 6}, "above_valence_edge_by_site_in_hse06_ev": [5.27, 4.97, 4.34, 4.54, 4.56, 4.91]}, {"from_charge": "−1", "to_charge": "0", "above_valence_edge_in_hse06_ev": {"mean": 2.4, "standard_deviation": 0.17, "sites": 6}, "below_conduction_edge_in_hse06_ev": {"mean": 5.1, "standard_deviation": 0.14, "sites": 6}, "above_valence_edge_by_site_in_hse06_ev": [2.53, 2.58, 2.45, 2.36, 2.09, 2.37]}, {"from_charge": "−1", "to_charge": "−2", "above_valence_edge_in_hse06_ev": {"mean": 7.24, "standard_deviation": 0.23, "sites": 6}, "below_conduction_edge_in_hse06_ev": {"mean": 0.25, "standard_deviation": 0.19, "sites": 6}, "above_valence_edge_by_site_in_hse06_ev": [7.5, 7.47, 7.08, 7.31, 6.94, 7.13]}, {"from_charge": "−2", "to_charge": "−1", "above_valence_edge_in_hse06_ev": {"mean": 4.47, "standard_deviation": 0.41, "sites": 6}, "below_conduction_edge_in_hse06_ev": {"mean": 3.02, "standard_deviation": 0.38, "sites": 6}, "above_valence_edge_by_site_in_hse06_ev": [4.98, 4.54, 4.16, 4.81, 3.87, 4.48]}], "u_by_charge_in_hse06_ev": {"0": {"mean": 2.08, "standard_deviation": 0.14, "sites": 6}, "−1": {"mean": 2.36, "standard_deviation": 0.2, "sites": 6}}, "states_in_hse06": [{"charge": "+1", "sites_by_where_its_carriers_lie": {"on or beside the defect": 6}, "sites_where_it_is_the_lowest_of_the_charges_tried_somewhere_in_the_gap": 6, "sites_by_unpaired_electrons": {"0": 4, "2": 2}, "sites_by_element_with_most_spin": {"Rh": 2}, "spin_on_the_added_Rh_where_the_state_has_unpaired_electrons": {"mean": 1.05, "standard_deviation": 0.04, "sites": 2}, "bonds_of_the_added_Rh": {"O": {"mean_number": 4.3, "mean_length_angstrom": 1.87}}, "formation_energy_in_r2scan_ev": {"mean": 8.43, "standard_deviation": 0.31, "sites": 6}}, {"charge": "0", "sites_by_where_its_carriers_lie": {"on or beside the defect": 6}, "sites_where_it_is_the_lowest_of_the_charges_tried_somewhere_in_the_gap": 6, "sites_by_unpaired_electrons": {"1": 5, "3": 1}, "sites_by_element_with_most_spin": {"Rh": 6}, "spin_on_the_added_Rh_where_the_state_has_unpaired_electrons": {"mean": 0.83, "standard_deviation": 0.51, "sites": 6}, "bonds_of_the_added_Rh": {"O": {"mean_number": 4.2, "mean_length_angstrom": 1.9}}, "formation_energy_in_r2scan_ev": {"mean": 9.32, "standard_deviation": 0.53, "sites": 6}}, {"charge": "−1", "sites_by_where_its_carriers_lie": {"on or beside the defect": 6}, "sites_where_it_is_the_lowest_of_the_charges_tried_somewhere_in_the_gap": 6, "sites_by_unpaired_electrons": {"2": 4, "0": 2}, "sites_by_element_with_most_spin": {"Rh": 4}, "spin_on_the_added_Rh_where_the_state_has_unpaired_electrons": {"mean": 1.48, "standard_deviation": 0.02, "sites": 4}, "bonds_of_the_added_Rh": {"O": {"mean_number": 4.2, "mean_length_angstrom": 1.96}}, "formation_energy_in_r2scan_ev": {"mean": 12.22, "standard_deviation": 0.67, "sites": 6}}, {"charge": "−2", "sites_by_where_its_carriers_lie": {"on or beside the defect": 6}, "sites_where_it_is_the_lowest_of_the_charges_tried_somewhere_in_the_gap": 6, "sites_by_unpaired_electrons": {"1": 4, "3": 2}, "sites_by_element_with_most_spin": {"Rh": 6}, "spin_on_the_added_Rh_where_the_state_has_unpaired_electrons": {"mean": 1.37, "standard_deviation": 0.79, "sites": 6}, "bonds_of_the_added_Rh": {"O": {"mean_number": 4.0, "mean_length_angstrom": 2.07}}, "formation_energy_in_r2scan_ev": {"mean": 17.36, "standard_deviation": 0.96, "sites": 6}}], "film": {"cells": 6, "atoms_in_a_cell": {"O": 72, "Si": 36}, "atoms_of_all_its_cells_by_number_of_bonds_in_r2scan": {"O": {"2": 432}, "Si": {"4": 216}}, "density_in_r2scan_rvv10_g_per_cm3": 2.26, "static_dielectric_constant_in_r2scan": 3.8, "electronic_dielectric_constant_in_r2scan": 2.14, "gap_in_hse06_ev": 7.49, "gap_in_r2scan_ev": 6.37, "cells_found_to_trap_one_hole_stably_with_nothing_added_in_hse06": "2 of 6", "cells_found_to_trap_one_electron_stably_with_nothing_added_in_hse06": "1 of 6"}, "notes_on_the_results": {"warnings": ["HSE06 often shares a hole between two O in silica, as at five of our six sites of Al there, where spin resonance finds it on one."]}, "run_times": ["a batch of r²SCAN relaxations in our DFT code, 105 runs (108 atoms): 15 to 1,241 s each on 16 vCPUs (AMD EPYC, Intel Xeon).", "a batch of r²SCAN single points in our DFT code, 6 runs (108 atoms): 9 to 12 s each on 16 vCPUs (AMD EPYC).", "a batch of HSE06 relaxations in our DFT code, 39 runs (108 atoms): 70 to 3,845 s each on 16 vCPUs (AMD EPYC, Intel Xeon).", "a batch of HSE06 single points in our DFT code, 12 runs (108 atoms): 28 to 2,112 s each on 16 vCPUs (AMD EPYC, Intel Xeon)."]}